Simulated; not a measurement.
{"formula": "Ba2DyCu4O8", "space_group": "Cmmm", "property": "band gap", "method": {"name": "HSE06, without phonons or spin–orbit coupling", "program": "our DFT code", "known_error": "In our tests HSE06 left no gap in two magnets that are measured to have one of about 1 eV or more."}, "notes": ["The calculation keeps the crystal's symmetry, so it could miss a gap that needs orbitals or charges to order, or atoms to pair.", "The remaining notes are on the crystal's structure and ground state.", "Dy is calculated as trivalent, with its 4f electrons held in the core, so their moment and levels are left out. Its PAW file is pslibrary's, regenerated with an added f projector that was set by agreement with VASP.", "Without a U, r²SCAN can turn an insulating oxide or halide with moments into a metal.", "r²SCAN can give a metal moments that are too large, or that the real one lacks, and can choose the wrong order."], "caution": "Some of these results are doubtful; see the notes after them.", "structure": {"cell": {"a": 3.852, "b": 27.091, "c": 3.855}, "sites": [["Ba", "4i", 0, 0.1351, 0], ["Dy", "2a", 0, 0, 0], ["Cu", "4j", 0, 0.2872, 0.5], ["Cu", "4j", 0, 0.4392, 0.5], ["O", "4i", 0, 0.4474, 0], ["O", "4j", 0, 0.0523, 0.5], ["O", "4j", 0, 0.2182, 0.5], ["O", "4j", 0, 0.3544, 0.5]], "relaxed_in": "r²SCAN", "starting_structure": "a calculated one from the Materials Project"}, "values": {"band_gap_eV": 0.0, "sizes_of_the_largest_moments_within_atomic_spheres_μB": {"Cu": 0.68}}, "ground_state": {"method": "r²SCAN", "program": "our DFT code", "energy_above_hull_meV_per_atom": 0, "band_gap_eV": 0.0, "magnetic_order_without_4f_moments": "antiferromagnetic"}, "notes_on_the_results": {"notes": ["The bands touch, cross or nearly do, so any gap is under 0.05 eV.", "The band edges aren't followed once the gap has closed, so how far the bands overlap or have crossed is unknown.", "HSE06's run for the gap ends with other moments than the ground state's: the net moment per formula unit goes from 0.00 to 1.00 μB and the moment on one Cu goes from 0.02 to 0.51 μB."]}, "run_times": {"this_property": ["Our DFT code, HSE06 single point with band energies, 4 runs (30 atoms, 48 k-points, spin-polarised): from 86 min (bands at 5 k-points) to 1.9 h (bands at 14 k-points) on 32 vCPUs (AMD EPYC), summing to 6.9 h.", "Our DFT code, PBEsol+U single point, 2 runs (30 atoms, 9 k-points, spin-polarised): 33 to 53 s each on 4 vCPUs (AMD EPYC).", "Our DFT code, PBEsol+U single point (30 atoms, 9 k-points, spin-polarised): 68 s on 16 vCPUs (AMD EPYC).", "Our DFT code, PBEsol+U search for the lowest filling of the orbitals (30 atoms, 9 k-points, spin-polarised, light settings): 29 s on 4 vCPUs (AMD EPYC).", "Together these used 222 vCPU-hours."]}}